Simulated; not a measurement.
{"formula": "Mg2PdAl3", "space_group": "P6_3/mmc", "property": "plasma frequency and Fermi velocity", "method": {"name": "r²SCAN", "program": "The DFT code and BoltzTraP2 26.3.1", "known_error": "In our tests on 28 metals, its plasma frequencies missed the measured ones by 13% in the median and were mostly too high, most of all in the magnets Fe and FeSn, at 1.7 and 2.6 times the measured."}, "notes": ["BoltzTraP2 interpolated the bands from 100 irreducible k-points. The sums over the Fermi surface are at 300 K, without spin–orbit coupling. The plasma frequency is Drude's, unscreened. All electrons are taken to have one mean free path λ, which isn't calculated. Correlations that make electrons heavier are left out."], "structure": {"cell": {"a": 5.288, "c": 8.459}, "sites": [["Mg", "4f", "1/3", "2/3", 0.0614], ["Pd", "2a", 0, 0, 0], ["Al", "6h", 0.8326, 0.6652, 0.25]], "relaxed_in": "r²SCAN", "starting_structure": "a calculated one from the Alexandria database"}, "values": {"plasma_frequency_eV": 5.27, "rms_fermi_velocity_1e5_m_per_s": 8.56, "resistivity_times_mean_free_path_1e-16_ohm_m2": 15.8, "lowest_plasma_frequency_eV": 4.97, "highest_plasma_frequency_eV": 5.41, "resistivity_times_mean_free_path_along_best_axis_1e-16_ohm_m2": 15.3, "resistivity_times_mean_free_path_along_worst_axis_1e-16_ohm_m2": 17.1}, "ground_state": {"method": "r²SCAN", "program": "dft", "energy_above_hull_meV_per_atom": 0, "magnetic_order": "none"}, "notes_on_the_results": {"notes": ["The plasma frequency is 5.41 eV in the ab plane and 4.97 along c, with a root mean square of 5.27. On their own k-mesh, these sums have 0.25 states per eV and atom at the Fermi level.", "The resistivity times λ is 15.3 × 10⁻¹⁶ Ω m² in the ab plane and 17.1 along c, with a harmonic mean of 15.8."]}, "run_times": {"this_property": ["r²SCAN single point with band energies (12 atoms, 320 k-points, bands at 48 k-points): 11 s on 4 vCPUs (AMD EPYC).", "r²SCAN single point with band energies, 2 runs (12 atoms, 320 k-points): 7 s (bands at 100 k-points) and 18 s (bands at 320 k-points) on 16 vCPUs (AMD EPYC).", "BoltzTraP2, band interpolation and Boltzmann transport, 2 runs (12 atoms, 7 bands): 13 s (48 irreducible k-points) and 19 s (100 irreducible k-points) on 4 vCPUs (AMD EPYC).", "Together these used 9.5 vCPU-minutes."]}}